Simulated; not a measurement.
{"formula": "La2CuPtO6", "space_group": "C2/m", "property": "phonon spectrum", "method": {"name": "harmonic phonons by finite displacements in r²SCAN", "program": "Our DFT code for the forces and phonopy 4.13 for the interpolation, with our own scripts for the force constants and sums", "known_error": "In our tests of r²SCAN, 11 of 136 crystals with a measured structure had an imaginary mode, and in 7 crystals whose lowest mode was at 20i to 73i cm⁻¹, VASP's lay within 9 cm⁻¹ of it."}, "notes": ["The force constants are from frozen waves at 6 distinct wavevectors, on a superlattice that is at least 10 Å across.", "The LO–TO splitting is from Born charges and ε∞ found by perturbation theory in our DFT code with PBEsol+U, on the crystal as relaxed in PBEsol+U, with a U of 7 eV on Cu, so the longitudinal modes and the highest frequency are less sure than the rest.", "The optical frequencies at Γ are without the shift of the longitudinal modes.", "The zone's boundary is listed only where a wave doubles the cell.", "The dispersion's lines are in the reciprocal axes of the conventional cell, and run from Γ up to the wave that doubles the primitive cell. A point with * is interpolated, which is least sure for the lowest branches, and can make a real mode imaginary. At ζ = 0 the longitudinal modes have their shift for that direction.", "A negative frequency is an imaginary one.", "Wavevectors q are in the reciprocal axes of the conventional cell.", "The values leave out spin–orbit coupling.", "The remaining notes are on the crystal's structure and ground state.", "r²SCAN binds monovalent Cu in oxides too weakly against divalent Cu and the metal, by about 0.1 eV for each Cu atom in our test against measurement. So it makes Cu₂O unstable against CuO and Cu, though the real one is stable.", "r²SCAN can choose the wrong magnetic order, or give one to a crystal that really has none."], "caution": "Some of these results are doubtful; see the notes after them.", "values": {"has_imaginary_modes": true, "most_imaginary_frequency_cm-1": -61, "most_imaginary_at": "q = (1, 0, 0)", "highest_frequency_cm-1": 648, "optical_frequencies_at_gamma_cm-1": [111, 121, 126, 137, 145, 147, 162, 170, 212, 228, 244, 252, 279, 318, 323, 349, 365, 366, 379, 406, 415, 509, 543, 574, 580, 601, 637], "highest_longitudinal_frequency_at_gamma_cm-1": 646, "frequencies_at_zone_boundary_cm-1": {"q = (1, 0, 0)": [-61, 62, 92, 105, 118, 120, 123, 136, 142, 145, 167, 183, 234, 257, 284, 299, 308, 315, 343, 382, 383, 384, 422, 449, 548, 557, 572, 580, 598, 641], "q = (1, 0, 1/2)": [57, 59, 63, 94, 98, 118, 129, 155, 159, 159, 172, 182, 227, 228, 261, 296, 306, 344, 346, 348, 368, 400, 443, 471, 504, 520, 564, 617, 638, 640], "q = (0, 0, 1/2)": [59, 78, 85, 101, 105, 114, 135, 153, 168, 171, 174, 216, 220, 228, 250, 258, 330, 335, 349, 358, 359, 380, 446, 475, 502, 503, 556, 617, 641, 643], "q = (1/2, 1/2, 0)": [59, 68, 86, 91, 124, 130, 140, 157, 161, 171, 181, 222, 242, 281, 283, 302, 314, 332, 338, 359, 377, 400, 415, 422, 502, 506, 554, 627, 630, 635], "q = (1/2, 1/2, 1/2)": [66, 75, 80, 93, 109, 127, 132, 151, 151, 177, 200, 223, 240, 261, 287, 298, 305, 320, 348, 359, 366, 391, 430, 465, 522, 550, 579, 598, 599, 634]}, "dispersion_cm-1": {"(ζ, 0, 0)": {"ζ = 0": [0, 0, 0, 111, 121, 126, 137, 145, 156, 170, 192, 212, 228, 249, 252, 279, 318, 323, 357, 365, 366, 379, 415, 439, 543, 574, 580, 580, 602, 637], "ζ = 1/2*": [-37, 43, 77, 86, 107, 120, 131, 144, 160, 168, 173, 190, 230, 254, 277, 282, 316, 319, 347, 374, 375, 380, 431, 435, 540, 568, 573, 580, 602, 644], "ζ = 1": [-61, 62, 92, 105, 118, 120, 123, 136, 142, 145, 167, 183, 234, 257, 284, 299, 308, 315, 343, 382, 383, 384, 422, 449, 548, 557, 572, 580, 598, 641]}, "(0, ζ, 0)": {"ζ = 0": [0, 0, 0, 121, 126, 137, 145, 147, 148, 162, 170, 212, 231, 244, 252, 318, 323, 323, 349, 366, 379, 382, 406, 415, 509, 543, 580, 601, 623, 637], "ζ = 1/2*": [60, 77, 89, 97, 111, 123, 144, 156, 162, 169, 180, 226, 240, 280, 289, 302, 312, 330, 353, 355, 375, 395, 406, 424, 504, 525, 538, 624, 631, 635], "ζ = 1": [-61, 62, 92, 105, 118, 120, 123, 136, 142, 145, 167, 183, 234, 257, 284, 299, 308, 315, 343, 382, 383, 384, 422, 449, 548, 557, 572, 580, 598, 641]}, "(0, 0, ζ)": {"ζ = 0": [0, 0, 0, 111, 121, 126, 137, 147, 149, 170, 177, 212, 228, 252, 255, 279, 318, 323, 361, 365, 366, 379, 415, 458, 521, 543, 574, 580, 637, 642], "ζ = 1/4*": [34, 42, 85, 102, 118, 128, 135, 138, 154, 170, 182, 193, 240, 241, 249, 270, 325, 329, 352, 362, 366, 374, 435, 472, 506, 528, 550, 609, 639, 643], "ζ = 1/2": [59, 78, 85, 101, 105, 114, 135, 153, 168, 171, 174, 216, 220, 228, 250, 258, 330, 335, 349, 358, 359, 380, 446, 475, 502, 503, 556, 617, 641, 643]}}, "density_of_states": {"bin_width_cm-1": 40, "percent_of_modes": [1, 6, 10, 12, 8, 6, 5, 8, 8, 8, 4, 3, 3, 6, 3, 6, 2], "percent_imaginary": 0.2}, "mean_frequency_cm-1": null, "zero_point_energy_meV_per_atom": null, "vibrational_entropy_J_per_K_mol_atoms": null, "isochoric_heat_capacity_J_per_K_mol_atoms": null}, "structure": {"cell": {"a": 9.973, "b": 5.401, "c": 5.534, "beta": 122.23}, "sites": [["La", "4i", 0.2525, 0, 0.7655], ["Cu", "2a", 0, 0, 0], ["Pt", "2d", 0, 0.5, 0.5], ["O", "4i", 0.2644, 0, 0.3511], ["O", "8j", 0.0581, 0.2491, 0.813]], "relaxed_in": "r²SCAN", "starting_structure": "a calculated one from the Alexandria database"}, "ground_state": {"method": "r²SCAN", "program": "our DFT code", "energy_above_hull_meV_per_atom": 15, "magnetic_order": "antiferromagnetic"}, "notes_on_the_results": {"notes": ["There are imaginary modes at 1 of the 6 wavevectors that were calculated. The lowest calculated mode is 61i cm⁻¹ at the zone-boundary point q = (1, 0, 0). It has 60% of its kinetic energy on La and 40% on O, and moves the atoms mostly along b. O moves furthest. So the crystal would distort at 0 K, unless zero-point motion prevents it. Heat can make such a structure stable, which harmonic phonons can't show.", "The sums over the modes don't count as values, since they need every mode to be real. With every imaginary mode, which is 0.2% of all, taken as a real one of the same size, the sums over the zone give a mean frequency of 302 cm⁻¹, a zero-point energy of 56.1 meV per atom, and at 298 K an entropy of 23.5 and a heat capacity of 20.3 J/(K·mol of atoms). The lowest gap in the spectrum runs from 477 to 499 cm⁻¹.", "The forces are those of its calculated antiferromagnetic order at 0 K.", "The remaining notes are on the crystal's structure and ground state.", "The crystal lies 15 meV per atom above another structure of this formula, one built by analogy with a form of La₂CuSnO₆, in space group P2_1/m.", "Without a U, the gap in r²SCAN of a compound with moments on an open d shell can be several times too narrow."]}, "run_times": {"this_property": ["Our DFT code, r²SCAN single point, 85 runs (spin-polarised): from 36 s (20 atoms, 240 k-points) to 5.9 min (40 atoms, 120 k-points) on 16 vCPUs, summing to 3.3 h.", "Our DFT code, PBEsol+U single point, 4 runs (20 atoms, spin-polarised): from 16 s (24 k-points, light settings) to 37 s (50 k-points) on 4 vCPUs (Intel Xeon), summing to 90 s.", "Our DFT code, PBEsol+U single point, 2 runs (20 atoms, 192 k-points, spin-polarised): 11 to 31 s each on 16 vCPUs.", "Our DFT code, PBEsol+U search for the lowest filling of the orbitals, 2 runs (20 atoms, 15 k-points, spin-polarised, light settings): 12 to 43 s each on 4 vCPUs (Intel Xeon).", "Our DFT code, PBEsol+U relaxation (20 atoms, 81 k-points, spin-polarised, 6 steps): 20 s on 16 vCPUs (AMD EPYC).", "Our DFT code, PBEsol+U single point with band energies, 2 runs (20 atoms, 192 k-points, spin-polarised): 25 s (bands at 162 k-points) and 30 s (bands at 52 k-points) on 16 vCPUs.", "Our DFT code, PBEsol+U DFPT permittivity and Born charges with their ground state (20 atoms, 108 k-points, further k-points of its own for the field's response, spin-polarised): 70 s on 16 vCPUs (AMD EPYC).", "phonopy, phonon spectrum and thermal properties from given force constants (10 atoms): 4 s on 4 vCPUs (Intel Xeon).", "phonopy, phonon density of states from given force constants (10 atoms): 3 s on 4 vCPUs (AMD EPYC).", "phonopy, phonon dispersion from given force constants (10 atoms): 1 s on 4 vCPUs (Intel Xeon).", "Together these used 54 vCPU-hours."]}}